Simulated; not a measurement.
{"formula": "NaTl2U3Se8", "space_group": "R3m", "property": "electric field gradients and quadrupole couplings", "method": {"name": "r²SCAN+rVV10", "program": "dft", "known_error": "In our tests on 74 crystals, none a known magnet or with a U, 83 quadrupole couplings lay typically 10% from the measured ones, but small ones can be far off, and in four salts with nearly degenerate d orbitals Fe's Mössbauer splittings were mostly 1.6 to 3 times too large."}, "notes": ["The gradients are for atoms at rest. Vzz is the tensor's principal value of largest size. A coupling is the size of eQVzz/h, for the isotope's tabulated quadrupole moment Q (Stone, IAEA, INDC(NDS)-0833, 2021). A site's number counts its element's sites in the structure's order.", "Spin–orbit coupling is left out, which can move the gradients at and beside Tl and U. In our tests it moved some heavy elements' by next to nothing, and Bi's in Bi₂Se₃ by over half.", "We haven't compared a gradient at Tl1 and Tl2 with measurement, so the known error doesn't cover it.", "The remaining notes are on the crystal's structure and ground state.", "A partly filled 5f shell has several states in r²SCAN, and a calculation can end in one that is up to 0.1 eV per atom above the lowest, with another gap and another ranking of the magnetic orders.", "The ground state's moments on uranium are the spins alone, without the orbital moments that spin–orbit coupling brings. The real moments on uranium, and their order, may be quite different, or they may vanish.", "r²SCAN puts the filled 5f levels of uranium too high and the empty ones too low, which can close a gap, and then makes its magnetic order unreliable.", "r²SCAN+rVV10 can give a metal moments that are too large, or that the real one lacks, and can choose the wrong order."], "caution": "The crystal's structure or ground state is in some doubt; see the notes after the results.", "values": {"sites": {"Na": {"Vzz_1e21_V_per_m2": -0.14, "asymmetry": 0.4, "Vzz_axis": "towards a neighbouring Se", "isotope": "23Na", "quadrupole_coupling_size_MHz": 0.345, "highest_NQR_line_MHz": 0.177}, "Tl1": {"Vzz_1e21_V_per_m2": -5.46, "asymmetry": 0.22}, "Tl2": {"Vzz_1e21_V_per_m2": -6.9, "asymmetry": 0.02}, "U": {"Vzz_1e21_V_per_m2": null}, "Se1": {"Vzz_1e21_V_per_m2": -1.98, "asymmetry": 0.37}, "Se2": {"Vzz_1e21_V_per_m2": -1.12, "asymmetry": 0.49}, "Se3": {"Vzz_1e21_V_per_m2": 4.53, "asymmetry": 0.18}, "Se4": {"Vzz_1e21_V_per_m2": -3.73, "asymmetry": 0.79}}}, "structure": {"cell": {"a": 8.396, "c": 22.875}, "sites": [["Na", "3a", 0, 0, 0], ["Tl", "3a", 0, 0, 0.2563], ["Tl", "3a", 0, 0, 0.629], ["U", "9b", 0.1676, 0.8324, 0.46], ["Se", "3a", 0, 0, 0.3956], ["Se", "3a", 0, 0, 0.8635], ["Se", "9b", 0.1571, 0.8429, 0.7274], ["Se", "9b", 0.1796, 0.8204, 0.1918]], "relaxed_in": "r²SCAN+rVV10", "starting_structure": "a calculated one from the Alexandria database"}, "ground_state": {"method": "r²SCAN+rVV10", "program": "dft", "energy_above_hull_meV_per_atom": 81, "magnetic_order": "ferromagnetic", "kind_of_order_is_decided_in_this_method": false}, "notes_on_the_results": {"notes": ["In 10²¹ V/m², Vzz comes out as −12.3 (asymmetry 0.73) at U. That isn't given as a value, since the f shell may be partly filled, and this calculation can't be relied on for which of its orbitals are filled.", "At Tl1, Tl2, Se1, Se2, Se3 and Se4, a coarser mesh of k-points may change the gradient by up to a quarter, or by 0.04 × 10²¹ V/m² where it is small.", "The gradients are those of the magnetic state, whose order, uneven filling of the orbitals or slight distortion can give a site a gradient or an asymmetry that the structure's symmetry forbids. Where it makes a site's atoms differ, the largest is given. Vzz runs from −12.3 to +11.0 at U, from +3.80 to +4.53 at Se3 and from −3.73 to −2.79 at Se4. An NQR line leaves out the hyperfine field of that order, which would split it.", "The remaining notes are on the crystal's structure and ground state.", "The magnetic order is undecided, since an order that lay near or below parallel spins in rougher runs has no final run on this structure.", "A distortion to a lower symmetry strains the crystal by up to 0.7% and shifts atoms by up to 0.03 Å, which is averaged out in the structure that is given.", "The ground state's bands, in r²SCAN+rVV10, touch or overlap only slightly, and that functional can close a real gap."]}, "run_times": {"this_property": ["r²SCAN+rVV10 single point with electric field gradients, with its SCF unconverged, 3 runs (28 atoms, spin-polarised): from 22 min to 31 min (both of those: 64 k-points) on 16 vCPUs, summing to 76 min.", "r²SCAN+rVV10 single point with electric field gradients (28 atoms, 108 k-points, spin-polarised): 16 min on 16 vCPUs (AMD EPYC).", "r²SCAN+rVV10 single point with electric field gradients (28 atoms, 64 k-points, spin-polarised): 22 min on 32 vCPUs (Intel Xeon).", "Together these used 36 vCPU-hours."]}}